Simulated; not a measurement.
{"formula": "CaFeSn(PO4)3", "space_group": "R3c", "property": "lattice thermal conductivity", "of": {"temperature_K": 300}, "method": {"name": "the phonons' Boltzmann equation with three-phonon, four-phonon and isotope scattering but none by spins, and wave-like tunnelling between branches, on forces from r²SCAN+U", "program": "The DFT code, and phono3py 4.13, with our own scripts for the force constants, the four-phonon rates and the isotopes' scattering", "known_error": "In our test of r²SCAN near 300 K on 44 crystals that are bonded in three dimensions, it lay typically 13% above single crystals' measured values and 50% above polycrystals', and one in ten was off by a factor of 2. None of those was a metal or a magnet, or held hydrogen. Our first tests had four-phonon rates from the quartic constants alone. With this record's method, on r²SCAN's or r²SCAN+rVV10's forces from the DFT code, 68 crystals' conductivities near 300 K lay a median of 12% above their measured values, and missed them by a factor of 1.3 on average. Most of those have no molecular ion."}, "notes": ["The crystal is taken as perfectly ordered, and any mixing of its elements on one kind of site, as in a solid solution, would usually lower the conductivity, and greatly if their masses differ widely.", "The conductivity is a mean over directions, for the perfect lattice as it is at 0 K, whether or not that survives to this temperature.", "The force constants were fitted to the forces in 48 randomly displaced supercells, with Born charges found by perturbation theory with PBEsol+U, on the crystal as relaxed in that, with a U of 3.5 eV on Fe.", "The forces are those of the antiferromagnetic state that was calculated, at 0 K. Heat that the spins carry is left out, and so is their scattering of phonons. That scattering would lower the lattice's part, above all where the spins are disordered. In our test at 300 K, MnF₂, MnO and MnTe, and NiO and Fe₂O₃ with a U, came out at 0.7 to 1.4 times their measured conductivities, but Cr₂O₃ at 3.4 times.", "The strongest bonds set the cubic forces' share, which says little of a loosely held atom.", "The carriers' medians are weighted by the heat that each mode carries, and that of the free path needn't be the product of the other two. These medians follow whichever modes still carry the heat, so more scattering can raise them.", "Branches are counted from the lowest at each wavevector.", "The phonons' mesh has 225 wavevectors, and a listed mode's share of the heat is that of all its equivalent wavevectors together. The modes nearest Γ also stand for the longer waves that the mesh misses, so their shares, and those of the lowest frequencies, depend on the mesh.", "Tunnelling between branches is in the conductivity, and is left out of the shares of the heat and of the medians.", "An element's sites are numbered in the order in which the structure lists them.", "The heat capacity and the diffusivity too are the vibrations' alone.", "Wavevectors q are in the reciprocal axes of the conventional cell.", "The values leave out spin–orbit coupling.", "The remaining notes are on the crystal's structure and ground state.", "In our tests on oxides, the gap in r²SCAN with a U missed measured ones by 0.5 eV on average, and was about as often too wide as too narrow.", "r²SCAN+U can choose the wrong magnetic order, or give one to a crystal that really has none."], "values": {"conductivity_W_per_m_K": 2.2, "conductivity_by_axis_W_per_m_K": {"a": 2.3, "b": 2.3, "c": 1.9}, "isotopically_pure_conductivity_W_per_m_K": 2.2, "conductivity_in_100_nm_grains_W_per_m_K": 1.9, "conductivity_by_axis_within_one_100_nm_grain_W_per_m_K": {"a": 2.0, "b": 2.0, "c": 1.6}, "frequency_below_which_heat_is_carried_in_100_nm_grains_cm-1": {"50%": 74, "90%": 190}, "percent_of_heat_by_the_lowest_three_branches_in_100_nm_grains": 45, "lattice_thermal_diffusivity_mm2_per_s": 1.0, "isochoric_heat_capacity_MJ_per_m3_K": 2.08, "heat_carriers": {"median_free_path_nm": null, "median_speed_km_per_s": 3.2, "median_lifetime_ps": null, "percent_of_heat_capacity_that_carries_half_the_heat": null}, "frequency_below_which_heat_is_carried_cm-1": {"50%": 61, "90%": 169}, "percent_of_heat_by_frequency_cm-1": {"0 to 50": 44, "50 to 100": 27, "100 to 150": 15, "150 to 200": 7, "200 to 250": 2, "250 to 300": 1, "over 300": 4}, "percent_of_heat_by_branch": {"1": 25, "2": 26, "3": 4, "4": 5, "5": 2, "6": 4, "7 to 108": 35}, "modes_that_carry_the_most_heat": [{"branch": 2, "at": "q = (1/5, 0, 0)", "equivalent_wavevectors": 6, "frequency_cm-1": 36, "speed_km_per_s": 4.0, "lifetime_ps": null, "percent_of_heat": null}, {"branch": 1, "at": "q = (1/5, 0, 0)", "equivalent_wavevectors": 6, "frequency_cm-1": 36, "speed_km_per_s": 3.8, "lifetime_ps": null, "percent_of_heat": null}, {"branch": 1, "at": "q = (1/5, 0, 1/3)", "equivalent_wavevectors": 6, "frequency_cm-1": 41, "speed_km_per_s": 3.8, "lifetime_ps": null, "percent_of_heat": null}, {"branch": 1, "at": "q = (0, 1/5, 1/3)", "equivalent_wavevectors": 6, "frequency_cm-1": 39, "speed_km_per_s": 3.5, "lifetime_ps": null, "percent_of_heat": null}, {"branch": 2, "at": "q = (0, 1/5, 1/3)", "equivalent_wavevectors": 6, "frequency_cm-1": 39, "speed_km_per_s": 3.5, "lifetime_ps": null, "percent_of_heat": null}, {"branch": 2, "at": "q = (1/5, 0, 1/3)", "equivalent_wavevectors": 6, "frequency_cm-1": 42, "speed_km_per_s": 3.9, "lifetime_ps": null, "percent_of_heat": null}, {"branch": 4, "at": "q = (1/5, 0, 0)", "equivalent_wavevectors": 6, "frequency_cm-1": 65, "speed_km_per_s": 5.7, "lifetime_ps": null, "percent_of_heat": null}, {"branch": 1, "at": "q = (0, 0, 1/3)", "equivalent_wavevectors": 2, "frequency_cm-1": 21, "speed_km_per_s": 4.0, "lifetime_ps": null, "percent_of_heat": null}], "heat_capacity_weighted_anharmonic_linewidth_percent_of_frequency": 3.3, "cubic_forces_at_classical_thermal_displacements_percent_of_harmonic": 13, "four_phonon_percent_of_heat_carrying_phonons_scattering": 13, "tunnelling_percent_of_conductivity": 31}, "structure": {"cell": {"a": 8.639, "c": 21.997}, "sites": [["Ca", "6a", 0, 0, -0.0001], ["Fe", "6a", 0, 0, 0.1445], ["Sn", "6a", 0, 0, 0.35], ["P", "18b", 0.0013, 0.2936, 0.246], ["O", "18b", 0.0072, 0.1973, 0.1894], ["O", "18b", 0.0172, 0.184, 0.9134], ["O", "18b", 0.1423, 0.4566, 0.9719], ["O", "18b", 0.1686, 0.4789, 0.2472]], "relaxed_in": "r²SCAN+U (U = 2.5 eV on Fe)", "starting_structure": "a calculated one from the Materials Project"}, "ground_state": {"method": "r²SCAN+U", "program": "dft", "energy_above_hull_meV_per_atom": 0, "magnetic_order": "antiferromagnetic"}, "notes_on_the_results": {"notes": ["The isotopes' scattering is by Tamura's formula, with each atom's density of modes from our own sum over 9,259 wavevectors, in place of phono3py's widths.", "The four-phonon rates are our own sum of the golden rule. Beside the quartic constants, their amplitude has the cubic ones in second order, which cancel much of the quartic term where stiff bonds swing.", "Resonances, which the three-phonon rates already count, are subtracted from the four-phonon ones, and a rate that then falls below zero is set to zero.", "The mean conductivity may not be converged, since in the relaxation-time approximation it changes by 15% between a coarser mesh of phonons and this one.", "The conductivity along c may not be converged, since the mesh of phonons has no more wavevectors along c than the coarser one that checks it.", "The values along a and b are rough, since in the relaxation-time approximation they change by 25% between a coarser mesh of phonons and this one.", "In a piezoelectric crystal single modes' lifetimes are sensitive to the dynamical quadrupoles, which are left out. So the listed modes have no lifetimes or shares of the heat, and only the speed is given for the carriers.", "The conductivity would be 14% higher without four-phonon scattering, and unchanged in the relaxation-time approximation.", "Our own correction for the longest sound waves, which phono3py's mesh samples poorly, gives 10% of the conductivity.", "The grains' walls are taken to scatter every phonon. The conductivity in grains includes 0.68 W/(m K) of tunnelling, which was calculated again with the walls' scattering added to the modes' widths. The values by axis within one grain include tunnelling.", "Tunnelling isn't calculated again for the mean values without four-phonon scattering and with one isotope of each element, but is held at 0.68 W/(m K).", "By the fitted force constants, the lowest optical mode at Γ is 40 cm⁻¹, moving the atoms mostly perpendicular to c, with 100% of its kinetic energy on O (37% on O2 and 35% on O4); and the lowest mode of the waves that double the cell, at q = (0, 1/2, 1), is 54 cm⁻¹, moving the atoms mostly perpendicular to c, with 55% of its kinetic energy on O (24% on O3 and 21% on O1), 22% on Sn and 16% on Ca. Under 40 cm⁻¹ the fit can be off by tens of cm⁻¹, and can hide a weak instability. A mode can be low because its atoms are heavy, so these shares needn't show which atom is held most loosely.", "A separate calculation of its harmonic spectrum, by frozen waves, found no imaginary mode at its own wavevectors."]}, "run_times": {"this_property": ["Drawing of randomly displaced supercells: 3 s on 4 vCPUs (Intel Xeon).", "r²SCAN+U single point, 52 runs (spin-polarised): from 18 s (108 atoms, 2 k-points) to 81 s (180 atoms, 4 k-points) on 16 vCPUs (AMD EPYC), summing to 36 min.", "PBEsol+U single point (36 atoms, 3×3×3 k-mesh, spin-polarised): 34 s on 4 vCPUs (AMD EPYC).", "PBEsol+U single point (36 atoms, 108 k-points, spin-polarised): 32 s on 16 vCPUs (AMD EPYC).", "PBEsol+U relaxation (36 atoms, 3×3×3 k-mesh, spin-polarised, 5 steps): 18 s on 16 vCPUs (AMD EPYC).", "PBEsol+U single point with band energies, 2 runs (36 atoms, 108 k-points, spin-polarised): 25 s (bands at 13 k-points) and 63 s (bands at 44 k-points) on 16 vCPUs (AMD EPYC).", "PBEsol+U DFPT permittivity and Born charges with their ground state (36 atoms, 50 k-points, further k-points of its own for the field's response, spin-polarised): 72 s on 16 vCPUs (AMD EPYC).", "phono3py and our own script, phonon Boltzmann transport with three-phonon scattering and randomly sampled four-phonon processes, after a fit of force constants to given forces (36 atoms, 225 three-phonon q-points): 16 min on 16 vCPUs (AMD EPYC).", "Together these used 15 vCPU-hours."]}}